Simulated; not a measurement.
{"formula": "Ca2MgCu4Ga3", "space_group": "P-4m2", "property": "plasma frequency and Fermi velocity", "method": {"name": "r²SCAN", "program": "The DFT code and BoltzTraP2 26.3.1", "known_error": "In our tests on 28 metals, its plasma frequencies missed the measured ones by 13% in the median and were mostly too high, most of all in the magnets Fe and FeSn, at 1.7 and 2.6 times the measured."}, "notes": ["BoltzTraP2 interpolated the bands from 1887 irreducible k-points. The sums over the Fermi surface are at 300 K, without spin–orbit coupling. The plasma frequency is Drude's, unscreened. All electrons are taken to have one mean free path λ, which isn't calculated. Correlations that make electrons heavier are left out."], "values": {"plasma_frequency_eV": 5.48, "rms_fermi_velocity_1e5_m_per_s": 6.84, "resistivity_times_mean_free_path_1e-16_ohm_m2": 11.7, "lowest_plasma_frequency_eV": 4.2, "highest_plasma_frequency_eV": 6.03, "resistivity_times_mean_free_path_along_best_axis_1e-16_ohm_m2": 9.71, "resistivity_times_mean_free_path_along_worst_axis_1e-16_ohm_m2": 19.4}, "structure": {"cell": {"a": 4.18, "c": 10.348}, "sites": [["Ca", "2g", 0, 0.5, 0.2646], ["Mg", "1a", 0, 0, 0], ["Cu", "1c", 0.5, 0.5, 0.5], ["Cu", "1d", 0, 0, 0.5], ["Cu", "2g", 0, 0.5, 0.8544], ["Ga", "1b", 0.5, 0.5, 0], ["Ga", "2g", 0, 0.5, 0.6213]], "relaxed_in": "r²SCAN", "starting_structure": "a calculated one from the Alexandria database"}, "ground_state": {"method": "r²SCAN", "program": "dft", "energy_above_hull_meV_per_atom": 62, "magnetic_order": "none"}, "notes_on_the_results": {"notes": ["The plasma frequency is 6.03 eV in the ab plane and 4.20 along c, with a root mean square of 5.48. On their own k-mesh, these sums have 0.44 states per eV and atom at the Fermi level.", "The resistivity times λ is 9.71 × 10⁻¹⁶ Ω m² in the ab plane and 19.4 along c, with a harmonic mean of 11.7."]}, "run_times": {"this_property": ["r²SCAN single point with band energies (10 atoms, 256 k-points, bands at 50 k-points): 19 s on 4 vCPUs (AMD EPYC).", "r²SCAN single point with band energies, 9 runs (10 atoms, 256 k-points): from 9 s (bands at 126 k-points) to 28 s (bands at 320 k-points) on 16 vCPUs (AMD EPYC), summing to 3.2 min.", "BoltzTraP2, band interpolation and Boltzmann transport, 5 runs (10 atoms, 8 bands): from 6 s (50 irreducible k-points) to 28 s (1,887 irreducible k-points) on 4 vCPUs (Intel Xeon), summing to 61 s.", "Together these used 57 vCPU-minutes."]}}